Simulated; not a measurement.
{"formula": "Zr6C2O", "space_group": "Pnnm", "property": "relaxed structure and formation energy", "method": {"name": "r²SCAN", "program": "dft", "known_error": "On alloys and other crystals with few anions or none in our tests, it missed measured formation enthalpies by 0.05 eV per atom and volumes by 1.5% on average. Its competing phases and elements may have used any of our builds. Put on one zero, their energies agreed within 0.13 meV per atom in nine of ten, but about one magnetic run in fifty ended in another state."}, "notes": ["A learned potential took the relaxation's first steps, and DFT finished it. No distortion of lower symmetry was looked for, except any that an order of spins or orbitals brings, so the crystal may be unstable against one.", "The hull is built from a list of measured and predicted phases of these elements, in the same method. Most of those were relaxed by a learned potential and then loosely by DFT, which in a few left the potential's cell as it was.", "In our tests the cohesive energies of 22 transition metals missed by 0.4 eV per atom on average, and a compound carries its elements' errors in proportion.", "The states at the Fermi level are averaged over about 0.1 eV.", "A label such as Zr1 counts that element's sites, in the structure's order.", "The formation energy is relative to ω-Zr (lower in r²SCAN than its usual form), graphite and O₂ molecules.", "Our list of phases has no other structure of this formula, so none was compared."], "values": {"formation_energy_eV_per_atom": -1.098, "energy_above_hull_meV_per_atom": 69, "cohesive_energy_eV_per_atom": 6.9, "band_gap_eV": 0.0, "states_at_fermi_level_per_eV_per_atom": 0.68, "unenhanced_sommerfeld_coefficient_mJ_per_K2_per_mol_of_atoms": 1.6, "density_g_per_cm3": 6.48, "volume_Å3_per_atom": 16.73, "magnetic_order": "none", "dimensions_of_bonding": 3, "is_polar": false, "nearest_neighbours_Å": {"Zr–O": 2.26, "Zr–C": 2.28}, "neighbours": {"Zr1": "1 O at 2.26 Å, 2 C at 2.28 Å and 12 Zr at 3.12 to 3.43 Å", "Zr2": "2 C at 2.31 and 2.33 Å, 1 O at 2.34 Å and 12 Zr at 3.20 to 3.33 Å", "C": "6 Zr (2 at 2.28, 2 at 2.31 and 2 at 2.33 Å) [CZr₆ octahedron]", "O": "6 Zr (2 at 2.26 and 4 at 2.34 Å) [OZr₆ octahedron]"}, "lowest_mixture_of_other_formulas": [{"formula": "Zr3C2", "space_group": "Fddd", "share_of_atoms": 0.556, "formation_energy_eV_per_atom": -0.885, "structure_is_from": "OQMD"}, {"formula": "Zr3O", "space_group": "R-3c", "share_of_atoms": 0.444, "formation_energy_eV_per_atom": -1.52, "structure_is_from": "the Materials Project"}], "energy_above_that_mixture_meV_per_atom": 69}, "structure": {"cell": {"a": 5.338, "b": 5.688, "c": 9.919}, "sites": [["Zr", "4g", 0.2322, 0.1668, 0], ["Zr", "8h", 0.2469, 0.1712, 0.3349], ["C", "4e", 0, 0, 0.168], ["O", "2c", 0, 0.5, 0]], "relaxed_in": "r²SCAN", "before_relaxation": {"source": "a calculated one from the Alexandria database", "space_group": "Pnnm", "cell": {"a": 5.355, "b": 5.71, "c": 9.936}, "sites": [["Zr", "4g", 0.2346, 0.1657, 0], ["Zr", "8h", 0.2474, 0.1714, 0.3349], ["C", "4e", 0, 0, 0.1684], ["O", "2c", 0, 0.5, 0]]}}, "notes_on_the_results": {"notes": ["Through its 2 C and 1 O, Zr1 shares edges with 3 Zr, and corners with 9 Zr (Zr–C/O–Zr 91 to 180°). Through its 2 C and 1 O, Zr2 shares an edge with 1 Zr, and corners with 13 Zr (Zr–C/O–Zr 89 to 180°).", "No lower state came from starting with parallel or opposed spins. The first, coarse run had moments, which died in the relaxation."]}, "run_times": {"relaxation_and_ground_state": ["The learned potential PET-MAD, first guess at the structure, which DFT may not use (18 atoms): 16 s on 4 vCPUs (AMD EPYC).", "r²SCAN single point, 2 runs (18 atoms): 25 s (36 k-points, spin-polarised) and 25 s (108 k-points, light settings) on 4 vCPUs (AMD EPYC).", "r²SCAN single point, 9 runs (18 atoms): from 11 s (320 k-points) to 24 s (108 k-points, spin-polarised, light settings) on 16 vCPUs (AMD EPYC), summing to 2.6 min.", "r²SCAN relaxation, 2 runs (18 atoms, 144 k-points, spin-polarised, 6 steps): 41 to 45 s each on 16 vCPUs (AMD EPYC).", "r²SCAN single point with band energies (18 atoms, 150 k-points, bands at 165 k-points): 23 s on 16 vCPUs (AMD EPYC).", "Together these used 76 vCPU-minutes."]}}